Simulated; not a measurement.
{"formula": "C7H10O5", "space_group": "P2_1", "property": "effective masses", "method": {"name": "r²SCAN+rVV10 without spin–orbit coupling or phonons, as the bare bands' conductivity masses, averaged over each edge's carriers at 300 K", "program": "The DFT code and BoltzTraP2 26.3.1"}, "notes": ["A carrier's mass is the harmonic mean over directions.", "The distance to the next band is the least at one k-point, among the states within 0.1 eV of the edge.", "Values are capped at 50 mₑ. A heavier mass is only rough, and the interpolation's noise can make it far too light.", "Coordinates of k are in the reciprocal axes of the conventional cell.", "The remaining notes are on the crystal's structure and ground state.", "In a crystal of molecules, the gap in r²SCAN+rVV10 was typically 35 to 45% narrower than by G₀W₀ in our tests."], "values": {"electron_mass_mₑ": 19, "electron_masses_by_direction_mₑ": {"at 4° from a": 8.1, "at 4° from the normal to the ab plane": 39, "along b": "over 50"}, "electron_density_of_states_mass_mₑ": 18, "effective_density_of_conduction_states_at_300_K_per_cm3": 2e+21, "conduction_bottom_at": "near k = (0.54, 0.17, −0.32)", "distance_to_the_next_conduction_band_eV": 0.0, "hole_mass_mₑ": 4.9, "hole_masses_by_direction_mₑ": {"at 12° from [10−1]": 2.4, "at 5° from [101]": 6.1, "along b": 36}, "hole_density_of_states_mass_mₑ": 6.3, "effective_density_of_valence_states_at_300_K_per_cm3": 3.9e+20, "valence_top_at": "zone-boundary point k = (0.5, 0, −0.5)", "distance_to_the_next_valence_band_eV": 0.0}, "structure": {"cell": {"a": 5.051, "b": 13.846, "c": 5.662, "beta": 117.93}, "sites": [["C", "2a", 0.0041, 0, 0.4096], ["C", "2a", 0.008, 0.8319, 0.3956], ["C", "2a", 0.034, 0.4728, 0.8655], ["C", "2a", 0.1671, 0.371, 0.8915], ["C", "2a", 0.1568, 0.7603, 0.0909], ["C", "2a", 0.2224, 0.0806, 0.5414], ["C", "2a", 0.2557, 0.7722, 0.3844], ["H", "2a", 0.1289, 0.2883, 0.5431], ["H", "2a", 0.1501, 0.1436, 0.4084], ["H", "2a", 0.1839, 0.522, 0.0218], ["H", "2a", 0.2153, 0.5183, 0.6053], ["H", "2a", 0.2422, 1.0073, 0.9969], ["H", "2a", 0.2908, 0.7017, 0.4799], ["H", "2a", 0.4094, 0.3725, 0.9731], ["H", "2a", 0.4034, 0.1456, 0.8858], ["H", "2a", 0.4437, 0.0579, 0.5722], ["H", "2a", 0.4669, 0.8119, 0.4773], ["O", "2a", 0.0968, 0.3089, 0.0573], ["O", "2a", 0.1175, 0.9137, 0.5669], ["O", "2a", 0.2301, 0.103, 0.7909], ["O", "2a", 0.2487, 0.967, 0.1421], ["O", "2a", 0.2733, 0.7134, -0.0173]], "relaxed_in": "r²SCAN+rVV10", "starting_structure": "a measured one from the Crystallography Open Database"}, "ground_state": {"method": "r²SCAN+rVV10", "program": "dft", "energy_above_hull_meV_per_atom": 227, "magnetic_order": "none"}, "notes_on_the_results": {"notes": ["Electrons, whose edge lies at a point near k = (0.54, 0.17, −0.32): 8.09 mₑ at 4° from a, 38.9 at 4° from the normal to the ab plane and 130 along b, with a harmonic mean of 19.1. Their density-of-states mass, with all bands and valleys, is 18.3 mₑ. At the edge's own wavevector, the next band lies 0.01 eV higher. Among the states within 0.1 eV of the edge, that vertical distance falls to zero.", "The remaining notes are on the crystal's structure and ground state.", "Its volume ends 8% smaller than in the measured structure from which it began. The calculation leaves out thermal and zero-point expansion."], "on_the_method": {"known_error": "We have no test on crystals of molecules or on bands as narrow as its electrons' and holes', whose masses depend strongly on the functional, and whose real carriers often hop as small polarons."}}, "run_times": {"this_property": ["r²SCAN+rVV10 single point with band energies, 5 runs (44 atoms, 30 k-points): from 11 s (bands at 1 k-point) to 87 s (bands at 320 k-points) on 16 vCPUs (Intel Xeon), summing to 3.8 min.", "BoltzTraP2, band interpolation and Boltzmann transport (44 atoms, 4 bands, 189 irreducible k-points): 2 s on 4 vCPUs (AMD EPYC).", "Together these used 61 vCPU-minutes."]}}